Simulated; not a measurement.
{"material": "amorphous SiO₂/largely crystalline HfO₂ with an oxide layer of 75% Sn and 25% Lu", "family": "dipole layers between amorphous silica and largely crystalline hafnia", "design": {"dopant": "Lu", "codopant": "Sn", "share": 75}, "added_cations_1e14_per_cm2": {"Lu": 1.81, "Sn": 5.44}, "method": "Learned potentials made this structure. NEP89 quenched the two films, and PET-MAD relaxed them, and then, with every mass set to 25 u, melted the middle of the stack at 5000 K, held it at 3200 K for 4.5 ps, cooled it to 1400 K in 9 ps and then to 100 K, and relaxed it. r²SCAN at 500 eV (PAW, Γ point, dipole correction) then relaxed it for up to 12 steps, towards 0.12 eV/Å. Atoms tagged 0 stayed where the potentials put them, and those tagged 2 moved as one body. The undoped stacks' and crystalline oxides' values were calculated beforehand in the DFT code, with the same PAW files. A threshold shift is the vacuum step of a blank, which is the same stack with a layer of HfO₂, less this stack's.", "check_against_measurements": "This method missed its check: for six elements, differences between mean shifts were 0.32 V off, where 0.25 was allowed and predicting no change gives 0.44. That supports a large change's direction, and not its size. The other quantities are unchecked. No measured shift was compared for Lu. No measured shift was compared for Sn.", "limits": "There is no silicon channel, gate metal or fixed charge, and the layer was put at the interface by hand. The potentials have no explicit long-range electrostatics. PET-MAD's energies favour large dipoles more than r²SCAN's do, so it probably exaggerates differences between layers. The slab's free faces can set its gap. The melt's height is fixed by an assumed volume for each oxide, which the added thickness mostly repeats.", "note": "This is one small glass. Its step scatters from glass to glass by 0.6 to 1.2 V, depending on the layer, so only the mean of many is a prediction. A state's shares are as the DFT code divides it among the atoms, and another division would give other shares.", "zero_of_the_shifts": "The blank only adds HfO₂ to HfO₂, which should shift nothing, yet its vacuum step lies 0.26 ± 0.05 V from that of the stack with no layer, for an unknown cause. So the zero of these shifts is unsure by about that much, and those from the blank were mostly more negative than the measured ones. This layer's mean shift is negative from the blank and positive from the stack with no layer, so the calculation doesn't show which way it moves a threshold.", "threshold_shift_of_all_cells_V": {"mean": -0.09, "standard_error": 0.071, "cells": 122, "mean_from_the_stack_with_no_layer": 0.162}, "r2SCAN": {"vacuum_step_hafnia_less_silica_eV": -0.881, "slab_gap_eV": 3.001, "highest_filled_state_shares": {"O": 0.96, "Si": 0.0, "Hf": 0.03, "Lu": 0.0, "Sn": 0.01}, "lowest_empty_state_shares": {"O": 0.59, "Si": 0.03, "Hf": 0.03, "Lu": 0.01, "Sn": 0.35}, "threshold_shift_V": -0.173, "largest_force_left_eV_per_angstrom": 0.144, "dopants": {"Lu": {"effective_coordination_number": 5.26, "oxygen_bond_angstrom": 2.219, "share_of_its_oxygens_on_Si": 0.33, "share_of_its_oxygens_on_Hf": 0.67}, "Sn": {"effective_coordination_number": 4.74, "oxygen_bond_angstrom": 2.014, "share_of_its_oxygens_on_Si": 0.39, "share_of_its_oxygens_on_Hf": 0.48}}, "Si_O_Si_bridges": 41, "oxygens_on_one_Si": 14, "O_O_bonds": 0}, "structure_from_the_learned_potentials": {"cell_angstrom": [10.5, 10.5, 29.0], "elements": "O Si O O O Si Si Si Si O O Si O O Si O O Si O O O Si O O O O O Si Si Si O O O O O Si O Si O Si O O O Si Si O O O Si Si O O Si O Si O O O O O O Si O O Si O O O O O O Si Hf O O Hf O Hf O Hf O O Hf O Hf O O O O O Hf Hf Hf O O Hf O O O Hf O Hf O Hf O O O O Hf Hf Hf Hf O Hf O O O Hf O O O O O Hf O Hf O O O O Hf O O O O Hf O O O O O Hf O O O O O Lu Sn O O O Sn O O O O Sn O Sn O Lu Sn O O O Sn", "tags": "00010110100001111010110111100011010001011100000110011110100001100101011122221121112222111111222122112222111122111222211221212211111221112122221111111111111111111111111", "positions_angstrom": [[9.705, 2.914, 5.237], [5.353, 4.503, 6.647], [2.316, 9.972, 5.761], [6.099, 5.483, 10.444], [0.91, 6.389, 7.577], [0.691, 4.326, 13.215], [5.078, 2.347, 11.189], [0.956, 6.766, 5.978], [8.61, 4.591, 14.445], [6.154, 0.969, 7.843], [7.594, 1.298, 5.675], [10.492, 2.656, 8.387], [0.578, 3.699, 7.291], [9.315, 6.056, 9.993], [4.939, 1.129, 14.008], [1.891, 7.376, 9.99], [2.445, 9.905, 9.982], [9.18, 1.547, 6.013], [2.625, 8.605, 12.359], [6.654, 5.392, 6.268], [9.876, 3.451, 9.625], [2.778, 8.496, 10.726], [1.204, 1.643, 8.765], [10.192, 5.071, 14.266], [2.386, 5.155, 16.982], [5.56, 1.48, 12.481], [4.359, 8.033, 10.619], [7.882, 5.614, 7.274], [3.874, 9.891, 6.298], [2.011, 6.292, 8.763], [2.167, 4.991, 13.027], [9.317, 8.621, 9.656], [5.508, 2.968, 6.13], [10.279, 8.381, 17.441], [10.183, 0.298, 5.664], [0.75, 9.684, 6.227], [4.953, 0.424, 5.595], [8.41, 7.327, 9.476], [9.308, 1.839, 7.612], [3.723, 4.534, 13.01], [0.073, 0.129, 10.389], [4.634, 5.914, 12.876], [0.666, 5.363, 5.155], [6.073, 1.426, 6.277], [3.725, 6.947, 6.46], [9.153, 5.271, 6.429], [5.13, 4.514, 8.268], [1.431, 5.011, 9.595], [10.414, 4.846, 10.237], [10.303, 4.247, 5.97], [4.221, 5.457, 6.003], [4.033, 3.89, 14.434], [1.168, 0.073, 9.195], [6.849, 7.308, 13.576], [6.329, 4.306, 9.386], [3.804, 10.355, 7.862], [4.153, 3.578, 11.753], [2.442, 7.147, 5.524], [4.506, 8.368, 6.223], [0.769, 9.697, 7.86], [0.193, 8.203, 5.761], [5.823, 8.765, 10.692], [6.326, 2.964, 10.301], [7.91, 7.113, 7.924], [4.909, 0.551, 8.812], [2.466, 7.458, 14.833], [7.689, 4.542, 8.495], [4.321, 1.538, 9.959], [3.37, 6.848, 8.057], [7.105, 7.716, 10.467], [10.496, 4.589, 11.796], [9.767, 9.395, 11.023], [0.919, 6.626, 23.407], [0.91, 2.623, 21.839], [0.918, 5.149, 22.023], [4.416, 1.372, 23.419], [9.482, 9.048, 20.089], [3.798, 3.801, 16.39], [2.668, 5.475, 23.839], [0.79, 8.604, 19.09], [9.632, 0.827, 16.034], [2.557, 8.74, 17.62], [6.166, 4.035, 22.313], [6.168, 0.223, 23.845], [0.915, 1.368, 23.418], [7.914, 10.402, 22.024], [9.396, 4.277, 20.24], [7.848, 5.4, 15.595], [2.676, 9.115, 20.174], [2.869, 3.98, 20.223], [3.462, 7.061, 16.768], [4.34, 8.155, 19.663], [7.917, 6.624, 23.409], [4.413, 7.872, 21.831], [0.916, 10.404, 22.017], [0.769, 1.868, 19.742], [2.665, 2.665, 23.793], [7.912, 2.625, 21.833], [7.467, 10.17, 14.987], [6.753, 6.343, 16.933], [6.169, 7.915, 23.787], [7.916, 1.373, 23.417], [4.418, 10.4, 22.03], [2.666, 4.033, 22.317], [9.215, 1.418, 19.755], [0.901, 0.18, 18.581], [4.915, 5.452, 16.663], [5.266, 7.862, 17.886], [6.166, 9.286, 22.315], [9.666, 9.289, 22.303], [5.866, 9.442, 16.377], [4.65, 2.494, 19.741], [6.134, 3.916, 20.224], [4.417, 6.619, 23.414], [2.66, 7.918, 23.784], [9.659, 2.669, 23.795], [7.912, 7.874, 21.824], [7.742, 10.39, 19.56], [3.37, 1.425, 13.733], [9.668, 5.48, 23.837], [4.416, 5.148, 22.024], [4.673, 2.97, 17.88], [9.667, 7.92, 23.774], [1.785, 5.08, 18.963], [4.413, 2.621, 21.834], [2.665, 9.286, 22.309], [1.312, 10.024, 14.837], [7.777, 2.885, 17.608], [2.491, 1.88, 16.427], [6.184, 9.15, 20.186], [7.813, 1.771, 15.995], [9.668, 0.225, 23.835], [6.167, 5.473, 23.837], [7.527, 8.111, 16.472], [6.455, 1.415, 19.773], [7.879, 3.089, 19.537], [2.662, 0.223, 23.838], [8.603, 3.023, 14.769], [7.916, 5.152, 22.022], [0.919, 7.874, 21.82], [6.164, 2.666, 23.788], [9.665, 4.037, 22.318], [2.901, 1.401, 19.511], [4.959, 7.775, 15.559], [4.696, 0.007, 17.59], [9.542, 8.504, 14.421], [0.438, 6.55, 19.343], [4.396, 8.111, 13.577], [6.573, 5.873, 12.268], [8.53, 10.013, 11.856], [0.806, 2.761, 13.595], [7.576, 5.95, 18.643], [2.775, 0.316, 17.769], [0.834, 3.334, 18.553], [4.917, 10.048, 14.526], [7.563, 10.388, 17.578], [5.927, 9.205, 12.238], [1.028, 8.402, 13.754], [5.782, 9.919, 9.616], [9.152, 9.406, 16.244], [7.874, 4.668, 12.974], [8.877, 6.444, 20.087], [7.768, 9.052, 13.364], [0.073, 8.368, 11.975], [5.828, 1.836, 15.191], [3.296, 6.568, 18.977], [1.644, 1.398, 14.674]]}, "structure_after_r2SCAN": {"cell_angstrom": [10.5, 10.5, 29.0], "elements": "O Si O O O Si Si Si Si O O Si O O Si O O Si O O O Si O O O O O Si Si Si O O O O O Si O Si O Si O O O Si Si O O O Si Si O O Si O Si O O O O O O Si O O Si O O O O O O Si Hf O O Hf O Hf O Hf O O Hf O Hf O O O O O Hf Hf Hf O O Hf O O O Hf O Hf O Hf O O O O Hf Hf Hf Hf O Hf O O O Hf O O O O O Hf O Hf O O O O Hf O O O O Hf O O O O O Hf O O O O O Lu Sn O O O Sn O O O O Sn O Sn O Lu Sn O O O Sn", "tags": "00010110100001111010110111100011010001011100000110011110100001100101011122221121112222111111222122112222111122111222211221212211111221112122221111111111111111111111111", "positions_angstrom": [[9.705, 2.914, 5.237], [5.353, 4.503, 6.647], [2.316, 9.972, 5.761], [6.062, 5.545, 10.364], [0.91, 6.389, 7.577], [0.632, 4.34, 13.226], [4.97, 2.408, 11.176], [0.956, 6.766, 5.978], [8.517, 4.736, 14.267], [6.154, 0.969, 7.843], [7.594, 1.298, 5.675], [10.492, 2.656, 8.387], [0.578, 3.699, 7.291], [9.348, 6.088, 9.945], [4.677, 1.247, 14.051], [1.876, 7.39, 9.967], [2.472, 9.92, 9.942], [9.18, 1.547, 6.013], [2.544, 8.632, 12.291], [6.654, 5.392, 6.268], [9.896, 3.464, 9.632], [2.772, 8.51, 10.686], [1.204, 1.643, 8.765], [10.126, 5.134, 14.239], [2.269, 5.315, 16.802], [5.314, 1.578, 12.529], [4.359, 8.057, 10.611], [7.882, 5.614, 7.274], [3.874, 9.891, 6.298], [2.011, 6.292, 8.763], [2.158, 4.91, 13.228], [9.253, 8.679, 9.6], [5.508, 2.968, 6.13], [10.208, 8.602, 17.277], [10.183, 0.298, 5.664], [0.75, 9.684, 6.227], [4.953, 0.424, 5.595], [8.409, 7.341, 9.47], [9.308, 1.839, 7.612], [3.722, 4.58, 12.96], [0.104, 0.11, 10.394], [4.517, 6.015, 12.724], [0.666, 5.363, 5.155], [6.073, 1.426, 6.277], [3.725, 6.947, 6.46], [9.153, 5.271, 6.429], [5.13, 4.514, 8.268], [1.464, 4.999, 9.575], [10.438, 4.873, 10.214], [10.303, 4.247, 5.97], [4.221, 5.457, 6.003], [4.343, 3.981, 14.302], [1.177, 0.075, 9.186], [6.688, 7.435, 13.497], [6.319, 4.32, 9.384], [3.804, 10.355, 7.862], [4.012, 3.651, 11.642], [2.442, 7.147, 5.524], [4.506, 8.368, 6.223], [0.769, 9.697, 7.86], [0.193, 8.203, 5.761], [5.812, 8.804, 10.674], [6.27, 3.008, 10.347], [7.91, 7.113, 7.924], [4.909, 0.551, 8.812], [2.39, 7.489, 14.725], [7.689, 4.542, 8.495], [4.301, 1.541, 9.94], [3.37, 6.848, 8.057], [7.108, 7.738, 10.512], [10.574, 4.702, 11.774], [9.726, 9.408, 10.982], [0.803, 6.978, 23.147], [0.794, 2.976, 21.579], [0.802, 5.501, 21.763], [4.3, 1.724, 23.16], [9.374, 9.385, 19.855], [3.657, 3.926, 16.177], [2.552, 5.827, 23.579], [0.71, 8.837, 18.952], [9.687, 1.004, 15.684], [2.476, 8.99, 17.389], [6.05, 4.387, 22.053], [6.052, 0.576, 23.586], [0.799, 1.721, 23.159], [7.798, 10.754, 21.765], [9.298, 4.615, 20.005], [7.706, 5.567, 15.363], [2.544, 9.489, 19.923], [2.753, 4.309, 19.967], [3.335, 7.186, 16.644], [4.275, 8.629, 19.341], [7.801, 6.977, 23.15], [4.297, 8.225, 21.572], [0.8, 10.756, 21.758], [0.649, 2.159, 19.536], [2.549, 3.018, 23.534], [7.796, 2.977, 21.574], [7.389, 10.304, 14.848], [6.608, 6.478, 16.721], [6.053, 8.267, 23.527], [7.8, 1.726, 23.158], [4.302, 10.752, 21.771], [2.55, 4.386, 22.058], [9.101, 1.781, 19.531], [0.766, 0.425, 18.429], [4.772, 5.573, 16.525], [5.252, 7.925, 17.767], [6.05, 9.639, 22.055], [9.55, 9.642, 22.044], [5.772, 9.597, 16.308], [4.568, 2.775, 19.522], [5.983, 4.247, 19.952], [4.301, 6.972, 23.154], [2.544, 8.27, 23.525], [9.543, 3.022, 23.536], [7.796, 8.227, 21.565], [7.695, 10.752, 19.369], [3.117, 1.637, 13.946], [9.552, 5.832, 23.577], [4.3, 5.501, 21.764], [4.544, 3.062, 17.612], [9.551, 8.272, 23.515], [1.614, 5.361, 18.755], [4.297, 2.973, 21.574], [2.549, 9.638, 22.05], [1.284, 10.022, 14.658], [7.704, 3.086, 17.339], [2.273, 2.023, 16.408], [6.118, 9.491, 19.946], [7.698, 1.91, 15.798], [9.552, 0.578, 23.575], [6.051, 5.826, 23.578], [7.426, 8.297, 16.402], [6.377, 1.76, 19.523], [7.762, 3.489, 19.253], [2.546, 0.575, 23.578], [8.352, 3.16, 14.502], [7.8, 5.504, 21.762], [0.803, 8.226, 21.561], [6.048, 3.018, 23.529], [9.549, 4.389, 22.058], [2.784, 1.713, 19.369], [4.913, 7.897, 15.482], [4.6, -0.067, 17.823], [9.431, 8.567, 14.325], [0.244, 6.822, 19.146], [4.322, 8.218, 13.508], [6.469, 6.006, 12.18], [8.517, 10.082, 11.804], [0.584, 2.77, 13.54], [7.505, 5.922, 18.373], [2.679, 0.515, 17.725], [0.672, 3.612, 18.34], [4.718, 10.148, 14.501], [7.557, 10.656, 17.359], [5.878, 9.362, 12.178], [0.929, 8.397, 13.671], [5.797, 9.911, 9.562], [9.073, 9.578, 16.084], [7.941, 4.936, 12.738], [8.698, 6.732, 19.816], [7.687, 9.137, 13.276], [-0.034, 8.31, 11.909], [5.684, 1.805, 15.246], [3.051, 6.939, 18.762], [1.226, 1.43, 14.783]]}, "run_times": ["melt and quench of 2 cells with the learned potential PET-MAD, 64 runs (167 atoms): 2,305 to 6,877 s each on 4 vCPUs (AMD EPYC, Intel Xeon).", "r²SCAN relaxation, 128 runs (167 atoms): 154 to 1,148 s each on 16 vCPUs (AMD EPYC, Intel Xeon).", "HSE06 single point, 4 runs (167 atoms): 559 to 958 s each on 16 vCPUs (AMD EPYC, Intel Xeon)."]}